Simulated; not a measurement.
{"formula": "CrZrF6", "space_group": "I4/mmm", "property": "band gap and magnetic moments under pressure", "method": {"name": "r²SCAN+U (U = 1 eV on Cr), from cells of slightly less and more volume with the shape and atoms relaxed, at 0 K", "program": "dft", "known_error": "In our tests of r²SCAN on nine mostly stiff crystals without moments, the gap's dE/d ln V was on average 1.0 eV from the measured one and its dE/dP 7 meV per GPa, though a soft crystal's error per GPa can be many times that, and those tests say nothing of a magnet's slopes."}, "notes": ["The remaining notes are on the crystal's structure and ground state.", "In our tests on five chlorides and bromides, the gap in r²SCAN with a U was up to 1.5 eV too narrow. We have tested no fluoride, whose gap may be several eV too narrow.", "r²SCAN+U can choose the wrong magnetic order, or give one to a crystal that really has none."], "caution": "Some of these results are doubtful; see the notes after them.", "values": {"gap_slope_with_pressure_meV_per_GPa": -65.8, "gap_slope_with_log_volume_eV": 4.34, "least_direct_gap_slope_with_log_volume_eV": 3.97, "log_moment_slope_with_log_volume": 0.06, "hydrostatic_bulk_modulus_GPa": 65.9}, "structure": {"cell": {"a": 5.701, "c": 8.592}, "sites": [["Cr", "2a", 0, 0, 0], ["Zr", "2b", 0, 0, 0.5], ["F", "4e", 0, 0, 0.2689], ["F", "8h", 0.2484, 0.2484, 0]], "relaxed_in": "r²SCAN+U (U = 1 eV on Cr)", "starting_structure": "a calculated one from the Materials Project"}, "ground_state": {"method": "r²SCAN+U", "program": "dft", "energy_above_hull_meV_per_atom": 37, "band_gap_eV": 1.77, "magnetic_order": "antiferromagnetic"}, "notes_on_the_results": {"notes": ["With 2% less and more volume (steps of 0.02 in ln V), and the shape and atoms relaxed, in the same magnetic order, the pressure changes by +1.42 and −1.22 GPa, which is a bulk modulus of 65.9 GPa. Each 1% of volume changes a by 0.22% and c by 0.56%.", "The r²SCAN+U gap changes by −89 meV when squeezed and by +85 meV when stretched, so dE/d ln V is 4.34 eV and dE/dP is −65.8 meV per GPa.", "The least direct gap changes by −81 meV when squeezed and by +78 meV when stretched, so its dE/d ln V is 3.97 eV and its dE/dP is −60.3 meV per GPa.", "The integral of the spin density's size, which is 0.50 μB per atom, changes by −0.13% when squeezed and by +0.12% when stretched, so d ln m/d ln V is 0.06.", "Its elastic constants didn't settle whether the structure is mechanically stable, and these results are for it with its symmetry kept.", "The remaining notes are on the crystal's structure and ground state.", "The lowest calculated mixture of competing phases rests on the fitted energy of Cr, with which that metal's compounds are usually off by 0.1 eV for each of its atoms, and seldom by over 0.3. Alloys and other metal-rich compounds of Cr are left out in r²SCAN+U, and one of them might lower the mixture."]}, "run_times": {"this_property": ["r²SCAN+U relaxation in a fixed cell, 8 runs (16 atoms, 150 k-points, spin-polarised): from 7 s (1 step) to 41 s (4 steps) on 16 vCPUs, summing to 2.1 min.", "r²SCAN+U single point with band energies, 3 runs (16 atoms, 150 k-points, bands at 42 k-points, spin-polarised): 8 to 9 s each on 16 vCPUs (AMD EPYC), summing to 25 s.", "Together these used 40 vCPU-minutes."]}}